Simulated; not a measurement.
{"material": "amorphous TiO₂", "defect": "Ce in place of Ti", "method": "These results are calculated by density functional theory, in the hybrid HSE06 unless a key names another functional. The film is modelled by 6 periodic cells, with no surface, which were chosen from 8 for a low energy and a wide gap. First the learned potential PET-MAD-S 1.6 quenched them from the melt at about 50 K/ps, with springs to keep hot anions from pairing. r²SCAN then aged each by keeping whichever of over 100 local disturbances lowered it, and r²SCAN+rVV10 relaxed it to zero stress. Plain r²SCAN then relaxed its atoms once more. Each site is a random Ti atom of a cell. The film only relaxes about the defect, and isn't melted or annealed with it, so an impurity that was there during growth may be bonded otherwise. Our plane-wave PAW DFT code relaxed each charge at fixed volume and spin, first in r²SCAN (500 eV) from distorted starts and from the neighbouring charges' structures, and then in HSE06 (450 eV) from the best of those, at Γ. Spin–orbit coupling and zero-point motion are left out. Charged cells have Kumagai and Oba's correction, and vertical levels that of Gake et al., both in our own code, with the film's dielectric constants from perturbation theory in r²SCAN, at Γ in one to three of its cells.", "known_error": "In our tests, mostly on vacancies, H and main-group guests in oxides and nitrides, a site's thermodynamic level in HSE06 moved by 0.05 eV in VASP at the same structures (root mean square), by 0.2 in a cell four times as large, and by 0.2 with 60% more starts, which moved a mean of six sites by 0.1. Most hardly moved, and a few by 1 eV or more. Those starts moved HSE06's vertical levels by 0.4 eV, and formation energies in both HSE06 and r²SCAN by 0.2, apart from two sites in Si₃N₄. Where we compared them, HSE06's gaps of such cells lay from about 1.5 eV under measured ones (SiO₂ and AlN) to about 1 over (Nb₂O₅), so whether a level near an edge is in a real film's gap isn't settled.", "check_against_measurements": "In HSE06, eleven vertical levels in amorphous oxides were 0.9 eV from measured absorption, photoemission and detrapping energies (root mean square), which misses our bar of 0.6, though an absorption also has the attraction that these leave out. The error in a change was 1.2 eV, against 2.1 for predicting none. HSE06's thermodynamic levels in two silicate glasses failed against redox potentials in melts: under 80% of pairs were in order, and changes were worse than predicting none. A melt compensates each charge and these cells don't, and the errors follow the defect's charge, by about 1 eV for each unit.", "definitions": "A level is the Fermi level at which two relaxed charges are equal in energy, whatever barrier lies between them. A vertical level keeps the atoms of its first charge, and has no attraction between electron and hole. Each method's edges are its own highest filled and lowest empty levels of the same cell with nothing added. They can be tail states, and they and the film's own traps can lie on the miscoordinated atoms that a fast quench leaves. U is the level at which a charge gains an electron less that at which it loses one. It is given only at sites where every carrier is on or beside the defect, and the spin on the Ce changes in both steps with no bond between anions made or broken, so its mean needn't be the difference of the mean levels. A carrier counts as spread if under about half of it lies in a sphere of 15 atoms' volume. So small a cell can't hold a shallow, hydrogen-like state. A state with no unpaired electron is spin-restricted. Each method has its own state of each charge, which is the lowest that it found, except that one with a spread carrier has to be 0.7 eV lower to count, and one with a carrier trapped elsewhere 0.5 eV. Charges that weren't tried can be lower, as the film itself can trap further carriers. A bond is any contact within 0.45 Å of the covalent radii's sum that no third atom bridges at over 80°. Formation energies have the Fermi level at the method's own valence edge, and exchange atoms with fcc Ce and ω-Ti. They leave out what the glass itself gained, where undoing the defect shows a gain. If the Ce held all the change, its formal valence would be the charge plus 4. An atom's spin or share is that in its Voronoi cell.", "charges_tried": ["+1", "0", "−1"], "site": "4 of 6", "place_angstrom": [8.95, 6.79, 8.0], "bonds_of_the_Ti_that_was_there_in_r2scan": "O at 1.85, O at 1.88, O at 1.90, O at 1.98, O at 2.00, O at 2.24 Å", "the_host_cells_atoms_by_number_of_bonds_in_r2scan": {"O": {"2": 16, "3": 46, "4": 10}, "Ti": {"4": 2, "5": 7, "6": 22, "7": 5}}, "structure_before_relaxing_made_from_the_r2scan_host": {"lattice_angstrom": [[10.589, 0.21, 0.247], [0.209, 10.843, 0.093], [0.248, 0.098, 10.787]], "positions_angstrom": {"O1": [4.36, 4.48, 0.69], "O2": [4.4, 3.55, 3.91], "O3": [6.6, 5.68, 9.8], "O4": [8.26, 1.69, 6.59], "O5": [0.23, 1.23, 9.55], "O6": [7.53, 3.65, 0.26], "O7": [5.27, 7.75, 9.95], "O8": [6.3, 8.4, 4.4], "O9": [2.71, 1.0, 9.96], "O10": [9.65, 1.86, 1.42], "O11": [5.15, 6.38, 3.42], "O12": [9.17, 4.1, 5.79], "O13": [9.73, 1.47, 4.36], "O14": [2.16, 7.64, 7.29], "O15": [6.7, 1.44, 4.33], "O16": [5.92, 8.26, 1.43], "O17": [1.65, 4.91, 0.65], "O18": [1.21, 3.0, 5.16], "O19": [9.97, 8.36, 7.82], "O20": [5.02, 11.01, 8.32], "O21": [1.53, 2.36, 2.55], "O22": [9.52, 4.67, 0.93], "O23": [6.15, 6.33, 6.13], "O24": [5.36, 10.74, 5.59], "O25": [3.48, 8.51, 4.7], "O26": [8.58, 3.46, 3.26], "O27": [1.55, 10.95, 1.4], "O28": [8.72, 2.81, 9.04], "O29": [8.7, 8.13, 2.75], "O30": [2.65, 4.91, 3.05], "O31": [4.94, 8.17, 7.07], "O32": [1.84, 6.01, 9.26], "O33": [10.25, 10.26, 3.14], "O34": [4.23, 5.68, 8.46], "O35": [10.91, 2.48, 7.53], "O36": [5.1, 2.55, 6.89], "O37": [10.17, 9.68, 0.49], "O38": [9.34, 7.13, 9.93], "O39": [0.26, 6.91, 0.8], "O40": [6.67, 3.71, 5.25], "O41": [6.74, 1.2, 0.63], "O42": [2.88, 9.31, 10.65], "O43": [2.73, 1.71, 7.47], "O44": [11.11, 8.79, 5.41], "O45": [5.82, 2.89, 9.52], "O46": [7.45, 5.16, 7.65], "O47": [3.3, 1.69, 4.91], "O48": [8.9, 10.67, 8.82], "O49": [8.42, 9.99, 5.31], "O50": [7.3, 6.3, 1.31], "O51": [4.2, 1.84, 1.37], "O52": [4.95, 10.31, 0.23], "O53": [2.67, 10.22, 6.71], "O54": [0.58, 3.67, 9.79], "O55": [10.02, 5.3, 8.28], "O56": [1.89, 4.13, 7.5], "O57": [6.98, 10.3, 2.7], "O58": [10.8, 6.26, 3.55], "O59": [3.26, 3.32, 9.47], "O60": [7.68, 5.84, 3.73], "O61": [0.97, 5.72, 5.89], "O62": [1.43, 8.18, 2.59], "O63": [10.82, 11.07, 6.74], "O64": [1.62, 10.93, 4.31], "O65": [6.15, 3.85, 2.23], "O66": [8.93, 6.74, 6.02], "O67": [0.88, 9.55, 8.85], "O68": [3.35, 6.85, 1.35], "O69": [7.35, 7.69, 8.48], "O70": [3.64, 5.91, 5.79], "O71": [7.95, 9.17, 10.67], "O72": [3.68, 9.83, 2.31], "Ti73": [6.67, 10.25, 0.93], "Ti74": [4.72, 7.19, 5.14], "Ti75": [4.5, 4.93, 2.55], "Ti76": [3.33, 4.97, 10.17], "Ti77": [9.33, 1.34, 7.91], "Ti78": [10.54, 7.0, 5.12], "Ti79": [0.19, 1.1, 2.45], "Ti80": [3.29, 0.39, 0.86], "Ti81": [7.06, 7.41, 10.6], "Ti82": [7.59, 5.26, 5.56], "Ti83": [10.26, 8.7, 2.05], "Ti84": [9.67, 3.01, 10.75], "Ti85": [5.87, 6.61, 8.03], "Ti86": [2.47, 3.14, 3.86], "Ti87": [4.48, 9.92, 6.96], "Ti88": [1.69, 1.22, 5.97], "Ti89": [2.62, 5.83, 7.33], "Ti90": [1.63, 6.22, 1.99], "Ti91": [8.24, 2.57, 4.84], "Ti92": [4.11, 8.37, 0.59], "Ti93": [1.15, 9.03, 7.07], "Ti94": [7.24, 4.03, 9.18], "Ti95": [2.43, 9.41, 3.56], "Ti96": [5.74, 2.72, 0.76], "Ti97": [1.48, 10.5, 10.35], "Ti98": [6.82, 10.24, 4.49], "Ti99": [10.8, 4.31, 6.84], "Ti100": [9.6, 9.2, 9.55], "Ti101": [10.9, 5.87, 10.48], "Ti102": [1.59, 2.42, 8.87], "Ti103": [5.2, 2.29, 5.07], "Ti104": [4.44, 1.93, 8.4], "Ti105": [7.01, 7.44, 2.92], "Ti106": [10.11, 10.49, 5.02], "Ti107": [7.96, 4.62, 2.05], "Ce108": [8.95, 6.79, 8.0]}}, "gap_in_hse06_ev": 4.23, "gap_in_r2scan_ev": 2.96, "levels": [{"charges": "+1/0", "above_valence_edge_in_hse06_ev": 1.18, "below_conduction_edge_in_hse06_ev": 3.06, "above_valence_edge_in_r2scan_ev": 0.42, "notes_on_hse06": ["Here the spin changes on the atoms beside the Ce, and hardly on the Ce itself."]}, {"charges": "0/−1", "above_valence_edge_in_hse06_ev": 3.38, "below_conduction_edge_in_hse06_ev": 0.85, "above_valence_edge_in_r2scan_ev": 2.75}], "vertical_levels": [{"from_charge": "+1", "to_charge": "0", "above_valence_edge_in_hse06_ev": 2.59, "below_conduction_edge_in_hse06_ev": 1.64}, {"from_charge": "0", "to_charge": "−1", "above_valence_edge_in_hse06_ev": 4.3, "below_conduction_edge_in_hse06_ev": -0.06, "notes_on_hse06": ["Here it lies within the conduction band."]}, {"from_charge": "−1", "to_charge": "0", "above_valence_edge_in_hse06_ev": 2.32, "below_conduction_edge_in_hse06_ev": 1.91}], "states_in_hse06": [{"charge": "+1", "unpaired_electrons": 1, "carriers": "on or beside the defect", "lowest_of_the_charges_tried_at_fermi_levels": "below 1.18 eV", "formation_energy_in_r2scan_ev": -0.03, "correction_included_in_hse06_ev": 0.23, "bonds_of_the_added_Ce": "O at 2.11, O at 2.17, O at 2.18, O at 2.25, O at 2.25, O at 2.50, O at 2.50, O at 2.71 Å", "atoms_with_most_spin": [{"atom": "O3", "spin": 0.76, "from_the_added_atom_angstrom": 2.7, "bonds": "Ti at 1.94, Ti at 2.02, Ce at 2.71 Å"}, {"atom": "O69", "spin": 0.1, "from_the_added_atom_angstrom": 2.3, "bonds": "Ti at 1.84, Ti at 2.06, Ce at 2.25 Å"}], "other_minima": [{"uncorrected_energy_over_this_in_hse06_ev": 0.34, "unpaired_electrons": 1}, {"uncorrected_energy_over_this_in_hse06_ev": 0.36, "unpaired_electrons": 1}, {"uncorrected_energy_over_this_in_hse06_ev": 0.68, "unpaired_electrons": 1}], "unpaired_electrons_tried_in_either_method": [1], "starts": {"HSE06": 4, "r²SCAN": 9}, "largest_force_ev_per_angstrom": 0.035, "relaxed_positions_of_atoms_that_moved_over_0.15_angstrom": {"O1": [4.4, 4.7, 0.63], "O2": [4.4, 3.36, 3.78], "O3": [7.3, 5.61, 9.82], "O5": [0.35, 1.25, 9.72], "O7": [5.15, 7.49, 10.22], "O12": [9.05, 4.15, 5.69], "O17": [1.79, 5.02, 0.73], "O19": [9.94, 8.56, 7.82], "O23": [6.02, 6.34, 5.98], "O28": [8.74, 2.45, 9.21], "O29": [8.74, 8.05, 2.89], "O35": [10.94, 2.36, 7.62], "O38": [9.79, 7.13, 9.93], "O39": [0.26, 6.86, 1.07], "O45": [5.97, 2.91, 9.42], "O46": [7.07, 5.06, 7.6], "O51": [4.27, 1.89, 1.18], "O55": [9.52, 4.58, 8.26], "O58": [11.01, 6.13, 3.81], "O61": [0.44, 5.86, 6.37], "O62": [1.34, 8.22, 2.72], "O66": [8.7, 6.82, 5.76], "O68": [3.31, 7.05, 1.65], "O69": [7.07, 7.57, 8.6], "O70": [3.42, 6.0, 5.77], "Ti74": [4.58, 7.16, 5.02], "Ti82": [7.48, 5.2, 5.44], "Ti85": [5.68, 6.67, 7.78], "Ti89": [2.47, 5.87, 7.38], "Ti90": [1.7, 6.26, 2.17], "Ti92": [4.09, 8.4, 0.76], "Ti94": [7.54, 3.87, 9.0], "Ti96": [5.88, 2.64, 0.6], "Ti99": [10.73, 4.13, 6.85], "Ti101": [11.03, 5.85, 10.77], "Ce108": [9.0, 6.6, 7.98]}}, {"charge": "0", "unpaired_electrons": 0, "lowest_of_the_charges_tried_at_fermi_levels": "above 1.18 eV and below 3.38 eV", "formation_energy_in_r2scan_ev": 0.38, "bonds_of_the_added_Ce": "O at 2.05, O at 2.12, O at 2.21, O at 2.25, O at 2.29, O at 2.49, O at 2.55 Å", "unpaired_electrons_tried_in_either_method": [0], "starts": {"HSE06": 1, "r²SCAN": 9}, "largest_force_ev_per_angstrom": 0.041, "relaxed_positions_of_atoms_that_moved_over_0.15_angstrom": {"O1": [4.33, 4.65, 0.72], "O7": [5.1, 7.65, 10.15], "O19": [9.85, 8.76, 7.78], "O29": [8.79, 8.02, 2.84], "O38": [9.78, 7.19, 9.85], "O39": [0.32, 6.93, 0.94], "O46": [7.34, 5.07, 7.56], "O48": [8.89, 10.86, 8.98], "O55": [9.98, 4.93, 8.2], "O56": [1.96, 4.28, 7.3], "O58": [10.87, 5.89, 3.61], "O60": [7.59, 5.76, 3.6], "O61": [0.56, 5.97, 6.04], "O62": [1.18, 7.99, 2.98], "O66": [8.82, 6.88, 5.55], "O68": [3.22, 7.04, 1.64], "O69": [7.22, 7.65, 8.58], "O70": [3.53, 6.06, 5.75], "O72": [3.53, 9.81, 2.35], "Ti78": [10.49, 7.08, 4.85], "Ti81": [6.85, 7.4, 10.58], "Ti90": [1.63, 6.13, 2.12], "Ti92": [4.0, 8.41, 0.79], "Ti101": [10.99, 5.92, 10.62], "Ce108": [9.16, 6.75, 7.77]}}, {"charge": "−1", "unpaired_electrons": 1, "carriers": "on or beside the defect", "lowest_of_the_charges_tried_at_fermi_levels": "above 3.38 eV", "formation_energy_in_r2scan_ev": 3.14, "correction_included_in_hse06_ev": -0.14, "bonds_of_the_added_Ce": "O at 2.19, O at 2.20, O at 2.30, O at 2.34, O at 2.36, O at 2.60, O at 2.75 Å", "atoms_with_most_spin": [{"atom": "Ce108", "spin": 0.95}], "unpaired_electrons_tried_in_either_method": [1], "starts": {"HSE06": 1, "r²SCAN": 8}, "largest_force_ev_per_angstrom": 0.029, "relaxed_positions_of_atoms_that_moved_over_0.15_angstrom": {"O1": [4.33, 4.65, 0.71], "O7": [5.02, 7.61, 10.2], "O19": [9.87, 8.85, 7.79], "O23": [6.27, 6.42, 6.04], "O38": [9.79, 7.23, 9.85], "O46": [7.23, 4.96, 7.53], "O48": [8.89, 10.87, 9.01], "O50": [7.17, 6.28, 1.23], "O55": [9.94, 4.89, 8.19], "O58": [10.89, 5.82, 3.56], "O60": [7.6, 5.75, 3.55], "O61": [0.72, 5.9, 6.02], "O62": [1.15, 7.94, 3.0], "O66": [8.97, 6.88, 5.36], "O68": [3.22, 7.03, 1.68], "O69": [7.07, 7.66, 8.59], "O72": [3.49, 9.81, 2.37], "Ti78": [10.65, 7.04, 4.84], "Ti81": [6.78, 7.39, 10.55], "Ti82": [7.57, 5.2, 5.36], "Ti85": [5.87, 6.47, 7.93], "Ti90": [1.62, 6.1, 2.09], "Ti92": [3.96, 8.41, 0.82], "Ti95": [2.31, 9.35, 3.7], "Ti101": [10.95, 5.98, 10.58], "Ce108": [9.05, 6.81, 7.66]}}]}